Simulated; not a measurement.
{"material": "amorphous In₆₇Zn₃₃ oxide", "nominal_atomic_percent": {"In": 28.69, "O": 57.17, "Zn": 14.13}, "how_its_cells_were_made": "The learned potential PET-MAD-S 1.6 cooled 6 melts of about 99 atoms (starting temperature 3100 to 3500 K) at 70 to 230 K/ps, with its pressure corrected to DFT's, to 45% of their starting temperature, and then to 300 K in a few ps. VASP, in r²SCAN+rVV10 without spin, then relaxed each glass's atoms and volume at 0 K. Springs kept the hot anions from pairing. So fast a quench leaves more disorder than a real glass has, and the composition may really crystallise or unmix.", "cell": "Number 5 of 6. One cell's values scatter about the glass's.", "atoms_in_the_cell": {"In": 28, "O": 56, "Zn": 14}, "structure": {"method": "A learned potential's quench, last relaxed in r²SCAN+rVV10 by our DFT code.", "cubic_cell_side_angstrom": 10.887, "positions_angstrom": {"In": [[10.58, 5.07, 0.37], [3.52, 0.57, 7.85], [3.81, 1.22, 0.28], [4.28, 7.03, 6.62], [9.43, 2.13, 1.41], [6.65, 0.11, 10.34], [7.33, 8.06, 4.24], [0.44, 1.75, 6.3], [7.09, 8.28, 7.68], [8.5, 1.99, 4.97], [2.02, 6.58, 9.69], [1.12, 9.98, 0.73], [1.07, 2.75, 9.6], [6.3, 3.72, 10.5], [5.44, 0.38, 4.95], [7.78, 5.27, 2.47], [1.14, 6.32, 6.16], [2.68, 9.73, 5.33], [3.24, 3.98, 7.24], [4.93, 9.65, 2.16], [7.54, 7.54, 0.23], [4.15, 8.9, 10.01], [0.76, 4.01, 3.84], [10.19, 9.16, 5.32], [4.85, 6.28, 1.78], [4.06, 4.18, 4.16], [2.01, 7.38, 3.18], [6.2, 2.91, 7.3]], "O": [[2.73, 7.61, 5.4], [2.66, 5.96, 7.73], [3.02, 5.21, 2.56], [3.98, 7.89, 2.77], [5.66, 0.66, 1.27], [5.18, 7.71, 8.41], [0.23, 10.33, 9.79], [6.96, 2.28, 9.15], [1.47, 1.9, 4.33], [9.12, 6.28, 1.21], [3.8, 6.8, 10.77], [8.11, 1.39, 3.0], [8.1, 7.14, 9.07], [2.27, 4.41, 5.29], [3.2, 10.06, 0.78], [0.11, 8.2, 7.0], [5.93, 9.0, 0.24], [8.53, 0.91, 10.82], [4.68, 3.17, 0.73], [6.28, 5.76, 0.13], [4.77, 4.99, 6.01], [0.53, 6.2, 4.09], [7.59, 3.46, 1.35], [5.8, 4.93, 3.26], [4.43, 10.1, 6.44], [10.5, 3.84, 2.12], [2.35, 2.05, 1.57], [0.93, 8.02, 1.48], [6.51, 9.93, 3.6], [1.06, 9.42, 4.08], [10.08, 3.16, 10.34], [7.51, 3.77, 5.96], [2.41, 8.56, 8.99], [0.01, 6.61, 9.91], [8.26, 5.97, 4.4], [10.03, 0.41, 5.11], [6.98, 1.1, 6.15], [4.78, 0.02, 9.42], [10.13, 3.28, 5.12], [8.23, 9.17, 6.16], [2.54, 1.39, 9.54], [4.9, 2.24, 3.82], [6.77, 7.25, 2.31], [8.74, 9.15, 0.89], [9.18, 8.78, 3.53], [1.69, 10.88, 6.87], [5.09, 4.28, 8.68], [1.4, 3.06, 7.61], [10.65, 0.35, 1.8], [9.6, 1.45, 7.56], [3.76, 10.65, 3.74], [10.35, 5.53, 7.09], [1.72, 4.53, 10.59], [7.76, 10.02, 8.81], [6.24, 7.31, 5.89], [4.3, 2.19, 6.8]], "Zn": [[6.54, 5.36, 5.21], [8.35, 10.34, 2.51], [5.1, 6.05, 9.44], [9.31, 10.06, 10.16], [0.94, 9.53, 8.2], [8.92, 2.03, 9.21], [2.88, 3.89, 1.13], [9.97, 7.91, 1.98], [8.37, 0.02, 7.14], [9.19, 4.9, 5.79], [0.43, 0.42, 3.56], [9.85, 6.89, 8.32], [6.21, 2.28, 2.29], [3.06, 1.5, 3.26]]}}, "density": {"method": "The volume that VASP's r²SCAN+rVV10 gave after the learned potential's quench.", "known_error": "It was 4% from the measured density (root mean square) in 45 oxide glasses and dense films.", "g_per_cm3": 6.47}, "thermal_conductivity": {"method": "Calculated by the harmonic theory of Allen and Feldman, in r²SCAN+rVV10 without spin, by our plane-wave PAW DFT code. That relaxed the cell's atoms again at its volume, to 0.003 eV/Å, and found its force constants by perturbation theory, at 500 eV and Γ. They were interpolated to 4×4×4 wavevectors, with the long-ranged forces of the Born charges. A mode's diffusivity sums its couplings to the others by the heat flux, and we gave that sum's delta function a Gaussian's standard deviation of 1 meV, which is four spacings of the lower half of the modes. The modes have Bose–Einstein statistics, and the structure is frozen at every temperature. Anharmonicity, the long free paths of sound waves, any electrons' heat and a film's interfaces are left out.", "known_error": "It usually reads low, and it failed its check on films. For about 55 bulk oxide glasses at room temperature, it gave a median 0.8 of the measured value, and 0.65 to 1.1 for eight in ten. About a quarter of those were measured as diffusivities, which we multiplied by our own heat capacities. For 19 oxide and nitride films the median was 0.8 too, but that range was 0.5 to 1.6, and it predicted the changes between one laboratory's films no better than assuming none. In–Zn and In–Ga–Zn oxides read 0.45 to 0.75, and no oxide of Hf or Zr could be checked. Other temperatures are nearly unchecked, and the cold values can be much lower still, as Si₃N₄'s was at 100 K.", "at_300_k_w_per_m_k": 0.752, "along_x_y_and_z_at_300_k_w_per_m_k": [0.825, 0.708, 0.724], "by_temperature_w_per_m_k": {"100 K": 0.444, "150 K": 0.569, "200 K": 0.654, "250 K": 0.713, "300 K": 0.752, "400 K": 0.8, "500 K": 0.825, "600 K": 0.84}}, "dielectric_response": {"method": "Perturbation theory in r²SCAN+rVV10 by our DFT code, on a shifted 2×2×2 mesh, with the ions' part from the harmonic modes at Γ. One soft mode can dominate that part in a cell.", "known_error": "These weren't themselves checked against measurements. In 356 oxide cells both constants were a median 2% above those of a method in VASP, whose static constant erred by about 25% against measured oxides. That one was 1.6 to 1.8 times too high for five of nine films with much La or Zr, and only 0.4 to 0.6 of the four highest measured constants, those of Nb₂O₅, SrTa₂O₆, LaLuO₃ and a bismuth borate.", "electronic_dielectric_constant": 4.5, "static_dielectric_constant": 13.8, "mean_born_charges_e": {"In": 3.21, "O": -2.13, "Zn": 2.1}}, "notes_on_the_results": {"remarks": ["3 of the 6 melts showed Bragg peaks at first, and ended amorphous only when cooled again, faster."]}, "run_times": ["r²SCAN+rVV10 relaxation, perturbation theory with a field and Allen–Feldman sums in our DFT code (98 atoms): 751 s on 16 vCPUs (AMD EPYC)."]}